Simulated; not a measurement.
{"formula": "LiGeNbO5", "space_group": "Pnma", "property": "band gap under pressure", "method": {"name": "r²SCAN, from cells of slightly less and more volume with the shape and atoms relaxed, at 0 K", "program": "dft", "known_error": "In our tests of r²SCAN on nine mostly stiff crystals without moments, the gap's dE/d ln V was on average 1.0 eV from the measured one and its dE/dP 7 meV per GPa, though a soft crystal's error per GPa can be many times that."}, "notes": ["The remaining notes are on the crystal's structure and ground state.", "In a wide-gap oxide of Ti, V, Nb, Ta, Mo or W, the gap in r²SCAN is typically 0 to 15% below the measured edge of absorption, by our tests."], "caution": "Some of these results are doubtful; see the notes after them.", "structure": {"cell": {"a": 7.77, "b": 6.713, "c": 7.519}, "sites": [["Li", "4a", 0, 0, 0], ["Ge", "4c", 0.1304, 0.25, 0.3671], ["Nb", "4c", 0.3381, 0.25, 0.7729], ["O", "4c", 0.1148, 0.25, 0.8369], ["O", "4c", 0.3152, 0.25, 0.4997], ["O", "4c", 0.444, 0.25, 0.0008], ["O", "8d", 0.1245, 0.0399, 0.232]], "relaxed_in": "r²SCAN", "starting_structure": "a measured one from the Crystallography Open Database"}, "values": {"gap_slope_with_pressure_meV_per_GPa": null, "gap_slope_with_log_volume_eV": null, "least_direct_gap_slope_with_log_volume_eV": -0.38, "hydrostatic_bulk_modulus_GPa": 101}, "ground_state": {"method": "r²SCAN", "program": "dft", "energy_above_hull_meV_per_atom": 5, "band_gap_eV": 4.12, "magnetic_order": "none"}, "notes_on_the_results": {"notes": ["With 2% less and more volume (steps of 0.02 in ln V), and the shape and atoms relaxed, the pressure changes by +2.14 and −1.91 GPa, which is a bulk modulus of 101 GPa. Each 1% of volume changes a by 0.39%, b by 0.15% and c by 0.46%.", "The r²SCAN gap changes by +17 meV when squeezed and by −29 meV when stretched. Those make no single slope, as the bottom of the conduction bands moves to another k-point when squeezed. The squeezed side alone gives a dE/d ln V of −0.87 eV and the stretched side −1.44, and neither counts as a result.", "The least direct gap changes by +7 meV when squeezed and by −9 meV when stretched, so its dE/d ln V is −0.38 eV and its dE/dP is 3.8 meV per GPa.", "A slope of under 1 eV in the volume is within the method's error, so even its sign is unsure."]}, "run_times": {"this_property": ["r²SCAN relaxation in a fixed cell, 8 runs (32 atoms, 96 k-points): from 19 s (3 steps) to 34 s (6 steps) on 16 vCPUs (AMD EPYC), summing to 3.3 min.", "r²SCAN single point with band energies, 3 runs (32 atoms, 36 k-points, bands at 48 k-points): 12 to 17 s each on 16 vCPUs (AMD EPYC), summing to 42 s.", "Together these used 64 vCPU-minutes."]}}